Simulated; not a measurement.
{"formula": "Sr3Co(CN)3", "space_group": "P6_3/m", "property": "surface energy and band edges", "of": {"face": "(0 0 0 1)", "termination": "Sr3CoC3N3, with Sr3CoC3N3 at 2.69 Å beneath it as cut"}, "method": {"name": "r²SCAN on a slab, with HSE06 for the band edges that are marked so", "program": "dft", "known_error": "In our tests on ten faces, ionisation energies were on average 0.4 eV off in HSE06 and 0.8 in r²SCAN, and up to 1.1 and 1.7 too low (MgO), and seven faces' affinities 0.3 and 0.4 eV off on average, and up to 0.9 and 1.2; the surface energy is untested."}, "notes": ["The band edges are the crystal's own, and leave out the face's states in the gap.", "The cut breaks 9.2 Sr–C (2.79 Å) and 9.2 Sr–N (2.75 Å) bonds per nm², for the two new faces together.", "The slab is bare and stoichiometric. A learned potential (PET-OMat) chose its cut and starting positions, from which r²SCAN relaxed it, with its middle held. A reconstruction may have been missed.", "The remaining notes are on the crystal's structure and ground state.", "The gap in r²SCAN is typically 20 to 30% too narrow, by our tests."], "caution": "Some of these results are doubtful; see the notes after them.", "structure": {"cell": {"a": 8.68, "c": 5.389}, "sites": [["Sr", "6h", 0.372, 0.0655, 0.25], ["Co", "2c", "1/3", "2/3", 0.25], ["C", "6h", 0.1492, 0.6957, 0.25], ["N", "6h", 0.0236, 0.7248, 0.25]], "relaxed_in": "r²SCAN", "starting_structure": "a calculated one from the Materials Project", "slab": {"atoms": 60, "thickness_A": 16.2, "surface_cell": {"a": 8.68, "b": 8.68, "gamma": 120.0}}}, "values": {"surface_energy_J_per_m2": 0.71, "ionisation_energy_eV": 2.71, "electron_affinity_eV": 1.47, "ionisation_energy_hse06_eV": 2.82, "electron_affinity_hse06_eV": 1.13, "gap_at_face_eV": 0.58, "filled_surface_states_above_valence_top_eV": 0.53, "empty_surface_states_below_conduction_bottom_eV": 0.13, "tensile_surface_stress_averaged_over_directions_N_per_m": 1.0, "outer_atoms_move_out_from_slab_middle_A": {"Sr": -0.09, "Co": -0.12, "C": 0.05, "N": 0.03}}, "ground_state": {"method": "r²SCAN", "program": "dft", "energy_above_hull_meV_per_atom": 0, "magnetic_order": "none"}, "notes_on_the_results": {"notes": ["The band edges in HSE06 rest on its gap for the crystal, of 1.69 eV. If this gap lies between the filled and the empty d levels of Co, HSE06 may overstate it, since in pyrite it sets such levels over 1 eV farther apart than GW does (Zhang and Jiang, 2021, Front. Chem. 9, 747972)."]}, "run_times": {"this_property": ["The learned potential PET-OMat, first guess at the structure, which DFT may not use (20 atoms): 11 s on 4 vCPUs (AMD EPYC).", "The learned potential PET-OMat, screening and relaxations of candidate slabs, 4 runs: from 2.3 min (at most 128 atoms, 1 face) to 14 min (at most 128 atoms, 14 faces) on 16 vCPUs, summing to 24 min.", "r²SCAN relaxation in a fixed cell, 6 runs (cell with vacuum): from 20 s (60 atoms, 9 k-points, 4 steps) to 83 s (100 atoms, 6 k-points, 7 steps) on 16 vCPUs (AMD EPYC), summing to 3.8 min.", "r²SCAN single point, 7 runs (cell with vacuum): from 14 s (40 atoms, 16 k-points) to 66 s (100 atoms, 8 k-points) on 16 vCPUs (AMD EPYC), summing to 3.3 min.", "r²SCAN single point, 5 runs: from 16 s (20 atoms, 112 k-points) to 30 s (40 atoms, 4 k-points, cell with vacuum) on 4 vCPUs (AMD EPYC), summing to 1.9 min.", "r²SCAN single point with band energies, 3 runs (cell with vacuum): from 27 s (60 atoms, 16 k-points, bands at 8 k-points) to 2.4 min (100 atoms, 8 k-points, bands at 18 k-points) on 16 vCPUs (AMD EPYC), summing to 3.7 min.", "r²SCAN single point with band energies, 2 runs (20 atoms, bands at 1 k-point): 11 s (45 k-points) and 11 s (36 k-points) on 4 vCPUs (AMD EPYC).", "HSE06 single point with band energies (20 atoms, 45 k-points, bands at 1 k-point): 27 s on 16 vCPUs (AMD EPYC).", "HSE06 single point, 3 runs (cell with vacuum): from 5.0 min (40 atoms, 4 k-points) to 12 min (60 atoms, 3 k-points) on 16 vCPUs (AMD EPYC), summing to 28 min.", "Together these used 17 vCPU-hours.", "These runs were for 3 cuts of its faces together."]}}